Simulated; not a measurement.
{"film": "organosilicate glass (SiCOH) with CH₂ as a quarter of its bridges", "gas": "NH₃", "bond": "Si–O", "reaction": "Si–O + NH₃ → Si–NH₂ + H–O", "method": "Plane-wave PAW DFT in VASP 6.6.1, at Γ, in fixed periodic cells with one molecule and no spin. The learned potential PET-MAD, with D3(BJ), proposed paths from each bond's roomiest sides, chose the bonds that DFT repeats, and chose the optimiser's steps. r²SCAN+rVV10 converged every minimum and saddle on its own forces at 400 eV, and relaxed down both sides of each saddle. Vibrations, and the energies that an outcome or a doubt quotes, are also at those settings. The other energies are single points at those structures, at 600 eV and with harder PAW datasets for most non-metals, in r²SCAN+rVV10, r²SCAN, rev-vdW-DF2 and PBE0-D3(BJ), of which the last three may prefer other structures. The top and the products were also tried as a triplet and with opposed spins, in r²SCAN+rVV10.", "cells": "The film is modelled by 5 periodic cells, with no surface, which were chosen from 12 for a low energy and a wide gap. Each was built from chosen groups, with no dangling bond, by Wooten, Winer and Weaire's bond switching on our own rough springs, at a chosen 1.75 g/cm³, so its chemistry is assumed, and a deposited film has more defects. The learned potential PET-MAD-S 1.6 then relaxed each, with or without a brief anneal, and kept whichever of 50 or more local disturbances lowered it, and r²SCAN+rVV10 relaxed it to zero stress. This record uses 3 of them, with their atoms relaxed again in VASP.", "atoms_in_a_cell": {"Si": 32, "C": 16, "O": 48, "H": 32}, "check_against_measurements": "These reactions missed our check against the literature, which is thin, and covers only H₂O and H₂ at Si–O, Ge–O, Si–Si and Si–N. With zero-point energies, r²SCAN+rVV10's lowest energies of reaction were 0.5 to 1.6 eV under four measured enthalpies, in silica, a sodium silicate and amorphous silicon, with one sign right. That mean error of 1.1 eV, or 530% of their size, misses both our first mark of 35% and the looser 0.3 eV that replaced it. Looking afterwards, we found each measured value between our lowest and typical ones, so these quickly made cells' most strained bonds are probably weaker than those that such measurements see. Only two of three measured orders were right, as H₂ came out harder to free from silicon than from its nitride. Two barriers met their mark of 25% on average, which says little: H₂'s release from silicon was 36% too high, and SiO₂'s typical barrier for H₂O matched a value that a model only extrapolates from the growth of cracks.", "known_errors": "In 14 such reactions of small molecules, all four functionals put the top too low against CCSD(T), by 0.16 to 0.23 eV on average (12 to 18%). So their agreement doesn't bound the error, and a rate may be 10³ to 10⁴ times too high at 25 °C, though tunnelling would raise the true one. Their energies of reaction were 0.03 to 0.05 eV off (4 to 8%). At 26 bonds in films, none of them a sulphide or selenide, our second DFT code agreed in r²SCAN+rVV10 to about 0.01 eV (1 to 2%). So did a 2×2×2 mesh, but for In₂O₃ and silicon's Si–Si, where it was 0.05 to 0.08 eV higher (3 to 13%). The search can miss the molecule's lowest pose near a bond, which leaves a barrier too low. The rest is by the learned potential. In a cell twice as wide, tops moved by 0.05 eV on average (3%) and products by 0.08 eV (13%), mostly down. The choice of random bonds leaves a typical value unsure by about 0.2 eV (11% of a top, and 27% of an energy of reaction), and a lowest value depends on these cells' few most strained bonds. In eight cases of silicon's compounds with no metal, a search with twice the effort moved no lowest or median top or energy of reaction by over 0.07 eV (7% of their mean size).", "definitions": "The molecule H–Y splits across one of the film's bonds M–X, to give M–Y and X–H. Here M is Si, X is O, and Y is the molecule's N. Energies over the free gas include the strain of making room in a cell of fixed volume, which a surface would spare, and which can outweigh the bonds' own energies in a dense film or for a large molecule. The molecule reacts alone, inside the film. A second molecule, a surface, a charge or a radical can lower the barrier greatly. Other reactions, as where H goes to an atom that isn't bonded to M, weren't searched, and may be easier or end lower. These products too may lie lower once they have moved further apart. The top is the path's highest saddle, and the barrier counts from the lowest minimum found before it, which is usually the intact molecule near the bond or bound to M. Its way through the film to that minimum isn't included, and may be the slower step. The potential also proposed other forms of the molecule and of the products near the path's two ends, and the ways between those and the path weren't followed. The energy of reaction is that of the products' lowest form found. Where the film relaxed lower once the gas was taken away, energies count from that. Rates are for one bond, by harmonic transition-state theory, with no tunnelling or back reaction. Only the molecule, M, X and X's own H vibrate, none more softly than 60 cm⁻¹. A prefactor goes with the barrier as given, and so holds the zero-point term. The rate at 1 bar is the rate once there times the chance that a molecule is there, in equilibrium with an ideal gas, and free energies have each gas at 1 bar. The film needn't last at these temperatures.", "search": "The cells have 288 such bonds. The potential searched 24 at random, and 24 more whose tops or products were their cell's lowest in a quicker look at the rest. At the random ones it found a saddle at 23 and products that didn't last at 1. Those counts aren't DFT's. At each bond with a barrier the potential then tried eight more poses of the intact molecule, and any in which the film had moved far or settled was passed over. DFT relaxed the lowest if it looked likely to add at least 0.08 eV and a tenth to the barrier, beyond any lasting change of the film at the path's start. ", "summary_eV": {"the lowest top over the free gas": {"r²SCAN+rVV10": 1.08, "r²SCAN": 1.32, "rev-vdW-DF2": 0.99, "PBE0-D3(BJ)": 1.15}, "the barrier at the bond with the lowest top": {"r²SCAN+rVV10": 1.4, "r²SCAN": 1.4, "rev-vdW-DF2": 1.25, "PBE0-D3(BJ)": 1.41}, "the lowest energy of reaction": {"r²SCAN+rVV10": 0.15, "r²SCAN": 0.35, "rev-vdW-DF2": 0.12, "PBE0-D3(BJ)": 0.16}, "a typical top over the free gas": {"r²SCAN+rVV10": 1.99, "r²SCAN": 2.23, "rev-vdW-DF2": 1.94, "PBE0-D3(BJ)": 2.03, "note": "It's over 3 bonds."}, "a typical barrier": {"r²SCAN+rVV10": 2.19, "r²SCAN": 2.21, "rev-vdW-DF2": 2.04, "PBE0-D3(BJ)": 2.2, "note": "It's over 3 bonds."}, "a typical energy of reaction": {"r²SCAN+rVV10": 1.24, "r²SCAN": 1.48, "rev-vdW-DF2": 1.22, "PBE0-D3(BJ)": 1.27, "note": "It's over 3 bonds."}}, "methods_agree_on": {"the sign of the lowest energy of reaction": true, "the sign of a typical energy of reaction": true, "the order of the bonds' tops": true, "the order of their energies of reaction": false}, "bonds": [{"cell": 1, "atoms_M_and_X": [32, 54], "chosen_for": "being typical", "outcome": "The path has one saddle.", "over_the_free_gas_and_the_bare_film_eV": {"before the top": {"r²SCAN+rVV10": -0.18, "r²SCAN": 0.06, "rev-vdW-DF2": -0.06, "PBE0-D3(BJ)": -0.15}, "top": {"r²SCAN+rVV10": 2.05, "r²SCAN": 2.28, "rev-vdW-DF2": 1.94, "PBE0-D3(BJ)": 2.09}, "products": {"r²SCAN+rVV10": 1.18, "r²SCAN": 1.43, "rev-vdW-DF2": 1.12, "PBE0-D3(BJ)": 1.22}}, "barrier_eV": {"r²SCAN+rVV10": 2.22, "r²SCAN": 2.22, "rev-vdW-DF2": 2.0, "PBE0-D3(BJ)": 2.24}, "r²SCAN+rVV10": {"zero-point_energies_to_add_eV": {"before the top": 0.11, "top": -0.02, "products": 0.09}, "top's_imaginary_wavenumber_with_the_rest_of_the_film_held_per_cm": 709, "bare_film": {"M's_neighbours_Å": "O 1.60, O 1.62, O 1.62, O 1.63", "X's_neighbours_Å": "Si 1.62, Si 1.63", "angles_at_X_from_M_degrees": [136], "distances_Å": {"M–X": 1.62}, "Bader_charges": {"M": 3.26, "X": -1.64}, "gap_at_Γ_eV": {"r²SCAN+rVV10": 5.5, "PBE0-D3(BJ)": 7.17}}, "before the top": {"distances_Å": {"M–X": 1.63, "M–Y": 3.4, "Y–H": 1.02, "X–H": 3.56}, "Bader_charges": {"M": 3.26, "X": -1.64, "Y": -1.24, "H": 0.42}, "Y's_neighbours_Å": "H 1.02, H 1.02, H 1.02", "gap_at_Γ_eV": {"r²SCAN+rVV10": 5.11, "PBE0-D3(BJ)": 6.91}}, "top": {"distances_Å": {"M–X": 2.03, "M–Y": 1.86, "Y–H": 1.35, "X–H": 1.14}, "Bader_charges": {"M": 3.22, "X": -1.51, "Y": -1.51, "H": 0.59}, "gap_at_Γ_eV": {"r²SCAN+rVV10": 5.26, "PBE0-D3(BJ)": 6.97}}, "products": {"distances_Å": {"M–X": 2.22, "M–Y": 1.71, "Y–H": 3.29, "X–H": 0.98}, "Bader_charges": {"M": 3.22, "X": -1.49, "Y": -1.63, "H": 0.67}, "Y's_neighbours_Å": "H 1.01, H 1.01, Si 1.71", "gap_at_Γ_eV": {"r²SCAN+rVV10": 5.02, "PBE0-D3(BJ)": 6.79}}, "atoms_about_M_at_the_top_Å": "Si(M) 0.00 0.00 0.00; O -0.56 -1.45 -0.49; O -0.78 0.62 1.29; O 1.42 -0.51 0.69; N(Y) 0.86 1.30 -1.00; O(X) -1.37 0.88 -1.21; H(H) -0.43 1.52 -1.33; H 1.53 1.84 -0.45; H 1.42 0.92 -1.77; Si -0.37 1.94 2.17; Si 2.14 0.06 2.03; Si -1.85 0.35 -2.69; H 0.47 -0.28 -3.28; H -0.23 3.35 0.18; O -2.66 -1.04 -2.48; C -0.35 0.22 -3.80; H -0.70 3.46 -2.80; O -2.87 1.45 -3.33", "rates": {"25 °C": {"log10_prefactor_per_s": 14.6, "log10_rate_once_there_per_s": -23.0, "log10_rate_at_1_bar_per_s": -29.2, "its_range_over_the_methods": [-33.2, -27.5], "free_energy_of_reaction_eV": 1.73}, "400 °C": {"log10_prefactor_per_s": 13.4, "log10_rate_once_there_per_s": -3.3, "log10_rate_at_1_bar_per_s": -10.3, "its_range_over_the_methods": [-12.0, -9.5], "free_energy_of_reaction_eV": 2.34}, "900 °C": {"log10_prefactor_per_s": 13.0, "log10_rate_once_there_per_s": 3.5, "log10_rate_at_1_bar_per_s": -3.6, "its_range_over_the_methods": [-4.6, -3.1], "free_energy_of_reaction_eV": 3.1}}}}, {"cell": 2, "atoms_M_and_X": [2, 61], "chosen_for": "low products", "outcome": "The path has one saddle. The barrier counts from another minimum of the molecule's, which lies 0.11 eV under the path's start. The products' lowest form is 0.15 eV under the path's own end.", "over_the_free_gas_and_the_bare_film_eV": {"before the top": {"r²SCAN+rVV10": -0.48, "r²SCAN": -0.27, "rev-vdW-DF2": -0.46, "PBE0-D3(BJ)": -0.47}, "top": {"r²SCAN+rVV10": 2.42, "r²SCAN": 2.67, "rev-vdW-DF2": 2.38, "PBE0-D3(BJ)": 2.45}, "products": {"r²SCAN+rVV10": 0.15, "r²SCAN": 0.35, "rev-vdW-DF2": 0.12, "PBE0-D3(BJ)": 0.16}}, "barrier_eV": {"r²SCAN+rVV10": 2.9, "r²SCAN": 2.94, "rev-vdW-DF2": 2.84, "PBE0-D3(BJ)": 2.92}, "r²SCAN+rVV10": {"zero-point_energies_to_add_eV": {"before the top": 0.04, "top": 0.05, "products": 0.06}, "top's_imaginary_wavenumber_with_the_rest_of_the_film_held_per_cm": 399, "bare_film": {"M's_neighbours_Å": "O 1.59, O 1.61, O 1.62, O 1.63", "X's_neighbours_Å": "Si 1.62, Si 1.63", "angles_at_X_from_M_degrees": [131], "distances_Å": {"M–X": 1.62}, "Bader_charges": {"M": 3.27, "X": -1.64}, "gap_at_Γ_eV": {"r²SCAN+rVV10": 5.43, "PBE0-D3(BJ)": 7.13}}, "before the top": {"distances_Å": {"M–X": 1.62, "M–Y": 5.53, "Y–H": 1.02, "X–H": 5.96}, "Bader_charges": {"M": 3.27, "X": -1.64, "Y": -1.18, "H": 0.39}, "Y's_neighbours_Å": "H 1.02, H 1.02, H 1.02", "gap_at_Γ_eV": {"r²SCAN+rVV10": 5.22, "PBE0-D3(BJ)": 7.11}}, "top": {"distances_Å": {"M–X": 1.84, "M–Y": 1.83, "Y–H": 1.74, "X–H": 1.04}, "Bader_charges": {"M": 3.25, "X": -1.54, "Y": -1.53, "H": 0.65}, "gap_at_Γ_eV": {"r²SCAN+rVV10": 4.76, "PBE0-D3(BJ)": 6.57}}, "products": {"distances_Å": {"M–X": 3.13, "M–Y": 1.69, "Y–H": 4.95, "X–H": 0.97}, "Bader_charges": {"M": 3.24, "X": -1.48, "Y": -1.65, "H": 0.66}, "Y's_neighbours_Å": "H 1.01, H 1.01, Si 1.69", "gap_at_Γ_eV": {"r²SCAN+rVV10": 4.9, "PBE0-D3(BJ)": 6.76}}, "atoms_about_M_at_the_top_Å": "Si(M) 0.00 0.00 0.00; O 1.45 -0.31 -0.71; O -1.16 -0.68 1.02; O -0.79 -0.54 -1.39; N(Y) 0.67 0.81 1.50; O(X) -0.43 1.74 -0.42; H(H) -0.33 1.91 0.60; H 0.49 0.37 2.39; H 1.61 1.18 1.49; Si 0.59 2.94 -1.05; O 1.86 2.87 -0.02; H 3.23 0.66 1.21; O -1.90 1.25 2.81; O -1.45 3.50 1.46; O -0.23 4.30 -0.73; Si -2.01 2.87 2.85; Si -0.62 4.76 0.81", "rates": {"25 °C": {"log10_prefactor_per_s": 10.7, "log10_rate_once_there_per_s": -38.3, "log10_rate_at_1_bar_per_s": -38.3, "its_range_over_the_methods": [-41.0, -37.3], "free_energy_of_reaction_eV": 0.64}, "400 °C": {"log10_prefactor_per_s": 10.2, "log10_rate_once_there_per_s": -11.5, "log10_rate_at_1_bar_per_s": -13.8, "its_range_over_the_methods": [-15.6, -13.5], "free_energy_of_reaction_eV": 1.21}, "900 °C": {"log10_prefactor_per_s": 10.1, "log10_rate_once_there_per_s": -2.4, "log10_rate_at_1_bar_per_s": -5.7, "its_range_over_the_methods": [-6.8, -5.6], "free_energy_of_reaction_eV": 1.9}}}}, {"cell": 3, "atoms_M_and_X": [8, 95], "chosen_for": "being typical", "outcome": "The path has one saddle. The barrier counts from another minimum of the molecule's, which lies 0.06 eV under the path's start. With the rest of the film held, the reacting atoms have no unstable vibration at the top, so their softest stands in for it, and any rate is rougher. The products' lowest form is 0.20 eV under the path's own end.", "over_the_free_gas_and_the_bare_film_eV": {"before the top": {"r²SCAN+rVV10": -0.27, "r²SCAN": -0.07, "rev-vdW-DF2": -0.21, "PBE0-D3(BJ)": -0.26}, "top": {"r²SCAN+rVV10": 2.02, "r²SCAN": 2.26, "rev-vdW-DF2": 1.95, "PBE0-D3(BJ)": 2.05}, "products": {"r²SCAN+rVV10": 1.42, "r²SCAN": 1.66, "rev-vdW-DF2": 1.36, "PBE0-D3(BJ)": 1.44}}, "barrier_eV": {"r²SCAN+rVV10": 2.29, "r²SCAN": 2.32, "rev-vdW-DF2": 2.16, "PBE0-D3(BJ)": 2.32}, "r²SCAN+rVV10": {"zero-point_energies_to_add_eV": {"before the top": 0.07, "top": 0.06, "products": 0.12}, "bare_film": {"M's_neighbours_Å": "O 1.63, O 1.64, C 1.87, C 1.88", "X's_neighbours_Å": "Si 1.63, Si 1.64", "angles_at_X_from_M_degrees": [131], "distances_Å": {"M–X": 1.64}, "Bader_charges": {"M": 3.03, "X": -1.64}, "gap_at_Γ_eV": {"r²SCAN+rVV10": 5.35, "PBE0-D3(BJ)": 7.01}}, "before the top": {"distances_Å": {"M–X": 1.64, "M–Y": 4.3, "Y–H": 1.02, "X–H": 4.08}, "Bader_charges": {"M": 3.03, "X": -1.64, "Y": -1.22, "H": 0.38}, "Y's_neighbours_Å": "H 1.02, H 1.02, H 1.02", "gap_at_Γ_eV": {"r²SCAN+rVV10": 5.22, "PBE0-D3(BJ)": 7.04}}, "top": {"distances_Å": {"M–X": 2.1, "M–Y": 1.82, "Y–H": 2.02, "X–H": 0.98}, "Bader_charges": {"M": 3.0, "X": -1.48, "Y": -1.53, "H": 0.66}, "gap_at_Γ_eV": {"r²SCAN+rVV10": 4.77, "PBE0-D3(BJ)": 6.51}}, "products": {"distances_Å": {"M–X": 3.14, "M–Y": 1.8, "Y–H": 3.3, "X–H": 0.96}, "Bader_charges": {"M": 2.98, "X": -1.42, "Y": -1.65, "H": 0.62}, "Y's_neighbours_Å": "H 1.02, H 1.02, Si 1.80, Si 2.07", "other_bonds_changed": {"made": {"Si–N(Y)": 1}}, "gap_at_Γ_eV": {"r²SCAN+rVV10": 4.65, "PBE0-D3(BJ)": 6.39}}, "atoms_about_M_at_the_top_Å": "Si(M) 0.00 0.00 0.00; O -1.62 0.41 0.32; N(Y) 1.28 -1.00 -0.82; C 0.52 -0.11 1.81; C 0.49 1.47 -1.11; O(X) -1.02 -1.70 -0.68; H(H) -0.46 -1.79 -1.48; H 2.14 -0.50 -1.03; H 1.53 0.31 1.91; H -0.16 0.52 2.41; H 1.54 -1.91 -0.44; H 1.58 1.48 -1.25; H 0.23 2.42 -0.64; O -1.48 0.35 -2.95; Si -1.13 -3.14 0.17; C 0.19 -3.23 1.47; H 2.15 -1.98 -2.99; O -2.57 -3.19 0.86; O -0.97 -4.25 -1.00; H 3.49 -2.56 -2.02", "rates": {"25 °C": {"log10_prefactor_per_s": 11.7, "log10_rate_once_there_per_s": -27.0, "log10_rate_at_1_bar_per_s": -30.2, "its_range_over_the_methods": [-34.1, -28.9], "free_energy_of_reaction_eV": 2.0}, "400 °C": {"log10_prefactor_per_s": 11.4, "log10_rate_once_there_per_s": -5.7, "log10_rate_at_1_bar_per_s": -10.7, "its_range_over_the_methods": [-12.4, -10.1], "free_energy_of_reaction_eV": 2.64}, "900 °C": {"log10_prefactor_per_s": 11.4, "log10_rate_once_there_per_s": 1.5, "log10_rate_at_1_bar_per_s": -3.8, "its_range_over_the_methods": [-4.8, -3.5], "free_energy_of_reaction_eV": 3.43}}}}, {"cell": 3, "atoms_M_and_X": [16, 53], "chosen_for": "a low top", "outcome": "The path has one saddle. The barrier counts from another minimum of the molecule's, which lies 0.19 eV under the path's start.", "over_the_free_gas_and_the_bare_film_eV": {"before the top": {"r²SCAN+rVV10": -0.41, "r²SCAN": -0.2, "rev-vdW-DF2": -0.34, "PBE0-D3(BJ)": -0.4}, "top": {"r²SCAN+rVV10": 1.17, "r²SCAN": 1.38, "rev-vdW-DF2": 1.11, "PBE0-D3(BJ)": 1.18}, "products": {"r²SCAN+rVV10": 0.31, "r²SCAN": 0.52, "rev-vdW-DF2": 0.33, "PBE0-D3(BJ)": 0.31}}, "barrier_eV": {"r²SCAN+rVV10": 1.58, "r²SCAN": 1.58, "rev-vdW-DF2": 1.45, "PBE0-D3(BJ)": 1.58}, "r²SCAN+rVV10": {"zero-point_energies_to_add_eV": {"before the top": 0.07, "top": 0.04, "products": 0.08}, "top's_imaginary_wavenumber_with_the_rest_of_the_film_held_per_cm": 302, "bare_film": {"M's_neighbours_Å": "O 1.61, O 1.61, O 1.62, O 1.62", "X's_neighbours_Å": "Si 1.62, Si 1.64", "angles_at_X_from_M_degrees": [135], "distances_Å": {"M–X": 1.62}, "Bader_charges": {"M": 3.27, "X": -1.64}, "gap_at_Γ_eV": {"r²SCAN+rVV10": 5.35, "PBE0-D3(BJ)": 7.01}}, "before the top": {"distances_Å": {"M–X": 1.62, "M–Y": 3.74, "Y–H": 1.02, "X–H": 2.91}, "Bader_charges": {"M": 3.27, "X": -1.64, "Y": -1.19, "H": 0.4}, "Y's_neighbours_Å": "H 1.02, H 1.02, H 1.02", "gap_at_Γ_eV": {"r²SCAN+rVV10": 5.14, "PBE0-D3(BJ)": 6.96}}, "top": {"distances_Å": {"M–X": 2.33, "M–Y": 1.8, "Y–H": 1.11, "X–H": 1.45}, "Bader_charges": {"M": 3.23, "X": -1.53, "Y": -1.5, "H": 0.57}, "gap_at_Γ_eV": {"r²SCAN+rVV10": 5.29, "PBE0-D3(BJ)": 7.04}}, "products": {"distances_Å": {"M–X": 3.17, "M–Y": 1.71, "Y–H": 1.71, "X–H": 0.99}, "Bader_charges": {"M": 3.23, "X": -1.5, "Y": -1.6, "H": 0.65}, "Y's_neighbours_Å": "H 1.02, H 1.02, Si 1.71", "gap_at_Γ_eV": {"r²SCAN+rVV10": 5.39, "PBE0-D3(BJ)": 7.08}}, "atoms_about_M_at_the_top_Å": "Si(M) 0.00 0.00 0.00; O -0.52 0.39 -1.48; O 0.24 1.15 1.11; O 1.52 -0.56 -0.27; N(Y) -0.64 -1.46 0.85; H(H) -1.63 -0.99 1.03; O(X) -2.27 0.19 0.48; H -0.07 -1.70 1.67; H -0.72 -2.28 0.26; Si 1.16 2.48 1.16; H -2.35 2.55 0.78; Si -3.61 -0.02 -0.36; O -3.39 -1.08 -1.62; H -1.34 -3.56 1.73; H -1.00 -4.27 0.12; O -4.14 1.38 -1.05; C -4.93 -0.80 0.72; H -4.76 -0.53 1.77", "rates": {"25 °C": {"log10_prefactor_per_s": 12.3, "log10_rate_once_there_per_s": -14.4, "log10_rate_at_1_bar_per_s": -15.2, "its_range_over_the_methods": [-18.8, -14.2], "free_energy_of_reaction_eV": 0.84}, "400 °C": {"log10_prefactor_per_s": 11.7, "log10_rate_once_there_per_s": -0.1, "log10_rate_at_1_bar_per_s": -4.0, "its_range_over_the_methods": [-5.6, -3.5], "free_energy_of_reaction_eV": 1.44}, "900 °C": {"log10_prefactor_per_s": 11.5, "log10_rate_once_there_per_s": 4.7, "log10_rate_at_1_bar_per_s": 0.0, "its_range_over_the_methods": [-0.9, 0.3], "free_energy_of_reaction_eV": 2.18}}}}, {"cell": 3, "atoms_M_and_X": [18, 80], "chosen_for": "a low top", "outcome": "The path has one saddle. The products' lowest form is 0.07 eV under the path's own end.", "over_the_free_gas_and_the_bare_film_eV": {"before the top": {"r²SCAN+rVV10": -0.32, "r²SCAN": -0.07, "rev-vdW-DF2": -0.27, "PBE0-D3(BJ)": -0.26}, "top": {"r²SCAN+rVV10": 1.08, "r²SCAN": 1.32, "rev-vdW-DF2": 0.99, "PBE0-D3(BJ)": 1.15}, "products": {"r²SCAN+rVV10": 0.15, "r²SCAN": 0.39, "rev-vdW-DF2": 0.13, "PBE0-D3(BJ)": 0.2}}, "barrier_eV": {"r²SCAN+rVV10": 1.4, "r²SCAN": 1.4, "rev-vdW-DF2": 1.25, "PBE0-D3(BJ)": 1.41}, "r²SCAN+rVV10": {"zero-point_energies_to_add_eV": {"before the top": 0.13, "top": 0.07, "products": 0.08}, "top's_imaginary_wavenumber_with_the_rest_of_the_film_held_per_cm": 224, "bare_film": {"M's_neighbours_Å": "O 1.61, O 1.62, O 1.62, O 1.62", "X's_neighbours_Å": "Si 1.62, Si 1.62", "angles_at_X_from_M_degrees": [162], "distances_Å": {"M–X": 1.62}, "Bader_charges": {"M": 3.28, "X": -1.64}, "gap_at_Γ_eV": {"r²SCAN+rVV10": 5.35, "PBE0-D3(BJ)": 7.01}}, "before the top": {"distances_Å": {"M–X": 1.66, "M–Y": 2.11, "Y–H": 1.02, "X–H": 2.59}, "Bader_charges": {"M": 3.27, "X": -1.64, "Y": -1.3, "H": 0.43}, "Y's_neighbours_Å": "H 1.02, H 1.02, H 1.02, Si 2.11", "gap_at_Γ_eV": {"r²SCAN+rVV10": 5.3, "PBE0-D3(BJ)": 6.97}}, "top": {"distances_Å": {"M–X": 2.47, "M–Y": 1.85, "Y–H": 1.08, "X–H": 1.55}, "Bader_charges": {"M": 3.23, "X": -1.54, "Y": -1.5, "H": 0.57}, "gap_at_Γ_eV": {"r²SCAN+rVV10": 4.95, "PBE0-D3(BJ)": 6.76}}, "products": {"distances_Å": {"M–X": 3.04, "M–Y": 1.69, "Y–H": 3.38, "X–H": 0.97}, "Bader_charges": {"M": 3.23, "X": -1.5, "Y": -1.67, "H": 0.68}, "Y's_neighbours_Å": "H 1.01, H 1.01, Si 1.69", "gap_at_Γ_eV": {"r²SCAN+rVV10": 4.87, "PBE0-D3(BJ)": 6.64}}, "atoms_about_M_at_the_top_Å": "Si(M) 0.00 0.00 0.00; O 0.48 1.36 0.69; O -1.60 0.01 -0.20; O 0.54 -0.15 -1.53; N(Y) 1.15 -1.26 0.71; H(H) 0.77 -1.21 1.71; H 2.13 -1.01 0.53; O(X) -0.67 -0.90 2.20; H 1.01 -2.22 0.39; H -1.04 -2.30 -1.55; Si -1.43 -2.27 2.46; O -1.37 -3.23 1.14; O -3.01 -2.02 2.87; O -0.80 -3.14 3.69", "rates": {"25 °C": {"log10_prefactor_per_s": 13.8, "log10_rate_once_there_per_s": -9.8, "log10_rate_at_1_bar_per_s": -14.1, "its_range_over_the_methods": [-18.2, -12.6], "free_energy_of_reaction_eV": 0.69}, "400 °C": {"log10_prefactor_per_s": 13.2, "log10_rate_once_there_per_s": 2.8, "log10_rate_at_1_bar_per_s": -3.5, "its_range_over_the_methods": [-5.3, -2.8], "free_energy_of_reaction_eV": 1.29}, "900 °C": {"log10_prefactor_per_s": 13.1, "log10_rate_once_there_per_s": 7.1, "log10_rate_at_1_bar_per_s": 0.3, "its_range_over_the_methods": [-0.8, 0.7], "free_energy_of_reaction_eV": 2.03}}}}, {"cell": 3, "atoms_M_and_X": [30, 49], "chosen_for": "being typical", "outcome": "The path has one saddle. The products' lowest form is 0.23 eV under the path's own end.", "over_the_free_gas_and_the_bare_film_eV": {"before the top": {"r²SCAN+rVV10": -0.15, "r²SCAN": 0.08, "rev-vdW-DF2": -0.05, "PBE0-D3(BJ)": -0.1}, "top": {"r²SCAN+rVV10": 1.91, "r²SCAN": 2.15, "rev-vdW-DF2": 1.92, "PBE0-D3(BJ)": 1.94}, "products": {"r²SCAN+rVV10": 1.12, "r²SCAN": 1.37, "rev-vdW-DF2": 1.18, "PBE0-D3(BJ)": 1.16}}, "barrier_eV": {"r²SCAN+rVV10": 2.06, "r²SCAN": 2.08, "rev-vdW-DF2": 1.97, "PBE0-D3(BJ)": 2.05}, "r²SCAN+rVV10": {"zero-point_energies_to_add_eV": {"before the top": 0.06, "top": 0.04, "products": 0.09}, "top's_imaginary_wavenumber_with_the_rest_of_the_film_held_per_cm": 190, "bare_film": {"M's_neighbours_Å": "O 1.61, O 1.61, O 1.62, O 1.63", "X's_neighbours_Å": "Si 1.62, Si 1.63", "angles_at_X_from_M_degrees": [144], "distances_Å": {"M–X": 1.62}, "Bader_charges": {"M": 3.27, "X": -1.64}, "gap_at_Γ_eV": {"r²SCAN+rVV10": 5.35, "PBE0-D3(BJ)": 7.01}}, "before the top": {"distances_Å": {"M–X": 1.63, "M–Y": 2.74, "Y–H": 1.02, "X–H": 2.78}, "Bader_charges": {"M": 3.27, "X": -1.64, "Y": -1.18, "H": 0.38}, "Y's_neighbours_Å": "H 1.02, H 1.02, H 1.02", "gap_at_Γ_eV": {"r²SCAN+rVV10": 5.0, "PBE0-D3(BJ)": 6.8}}, "top": {"distances_Å": {"M–X": 1.98, "M–Y": 1.84, "Y–H": 1.55, "X–H": 1.04}, "Bader_charges": {"M": 3.24, "X": -1.52, "Y": -1.53, "H": 0.63}, "gap_at_Γ_eV": {"r²SCAN+rVV10": 5.24, "PBE0-D3(BJ)": 6.95}}, "products": {"distances_Å": {"M–X": 2.14, "M–Y": 1.71, "Y–H": 3.24, "X–H": 0.98}, "Bader_charges": {"M": 3.24, "X": -1.51, "Y": -1.6, "H": 0.68}, "Y's_neighbours_Å": "H 1.01, H 1.01, Si 1.71", "gap_at_Γ_eV": {"r²SCAN+rVV10": 5.06, "PBE0-D3(BJ)": 6.83}}, "atoms_about_M_at_the_top_Å": "Si(M) 0.00 0.00 0.00; O 0.18 0.47 -1.55; O -1.60 0.31 0.31; O -0.16 -1.64 0.21; N(Y) 1.75 -0.04 0.59; O(X) 0.30 1.67 1.02; H(H) 1.12 1.13 1.38; H 2.35 0.56 0.03; H 2.21 -0.94 0.67; H -0.42 -0.86 2.55; Si -0.25 -0.29 -2.93; Si 0.78 3.23 0.75; H 1.80 -2.19 2.31; O 2.32 3.14 0.32; O -0.14 3.91 -0.36; H -0.32 2.11 3.40; O 0.67 3.87 2.20", "rates": {"25 °C": {"log10_prefactor_per_s": 11.9, "log10_rate_once_there_per_s": -22.9, "log10_rate_at_1_bar_per_s": -28.0, "its_range_over_the_methods": [-32.2, -28.0], "free_energy_of_reaction_eV": 1.67}, "400 °C": {"log10_prefactor_per_s": 11.3, "log10_rate_once_there_per_s": -4.1, "log10_rate_at_1_bar_per_s": -9.9, "its_range_over_the_methods": [-11.7, -9.9], "free_energy_of_reaction_eV": 2.27}, "900 °C": {"log10_prefactor_per_s": 11.1, "log10_rate_once_there_per_s": 2.3, "log10_rate_at_1_bar_per_s": -3.5, "its_range_over_the_methods": [-4.6, -3.5], "free_energy_of_reaction_eV": 3.02}}}}], "run_times": ["r²SCAN+rVV10 relaxation of the film alone, in VASP, 3 runs (128 atoms): 240 to 320 s each on 16 vCPUs (AMD EPYC, Intel Xeon).", "a search for the reaction's paths with the learned potential PET-MAD and D3(BJ), 3 runs (132 atoms): 6,037 to 8,692 s each on 8 vCPUs (AMD EPYC).", "r²SCAN+rVV10 search for the saddle and its two sides, in VASP, with the learned potential PET-MAD choosing the steps, 6 runs (132 atoms): 1,577 to 4,184 s each on 16 vCPUs (AMD EPYC, Intel Xeon).", "r²SCAN+rVV10 relaxation of the products, in VASP, with the learned potential PET-MAD choosing the steps, 6 runs (132 atoms): 170 to 436 s each on 16 vCPUs (AMD EPYC, Intel Xeon).", "r²SCAN+rVV10 relaxation of the film once the gas is taken out, in VASP, with the learned potential PET-MAD choosing the steps, 6 runs (128 atoms): 263 to 807 s each on 16 vCPUs (AMD EPYC, Intel Xeon).", "a search for the molecule's other poses with the learned potential PET-MAD and D3(BJ), 6 runs (132 atoms): 70 to 116 s each on 4 vCPUs (AMD EPYC).", "single points in r²SCAN+rVV10, then rev-vdW-DF2, then r²SCAN, then PBE0-D3(BJ), in VASP, 22 runs (4 to 132 atoms): 165 to 2,111 s each on 16 vCPUs (AMD EPYC, Intel Xeon).", "r²SCAN+rVV10 vibrations of the reacting atoms, by finite differences, in VASP, 24 runs (128 to 132 atoms): 569 to 2,326 s each on 16 vCPUs (AMD EPYC, Intel Xeon).", "r²SCAN+rVV10 single points with no spin, opposed spins and as a triplet, in VASP, 12 runs (132 atoms): 497 to 1,542 s each on 16 vCPUs (AMD EPYC, Intel Xeon).", "r²SCAN+rVV10 relaxation of the intact molecule, in VASP, with the learned potential PET-MAD choosing the steps (132 atoms): 131 s on 16 vCPUs (AMD EPYC).", "r²SCAN+rVV10 relaxation and vibrations of the free gas, in VASP (4 atoms): 650 s on 16 vCPUs (Intel Xeon)."]}